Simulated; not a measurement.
{"formula": "BaIn2O4", "space_group": "P2_1/c", "property": "the gap in a hybrid whose share of exact exchange follows the crystal's screening", "method": {"name": "a dielectric-dependent hybrid, starting from the crystal as relaxed in r²SCAN", "program": "dft", "run_in": "DD-r²SCANH with spin–orbit coupling", "in_general": "DD-r²SCANH is r²SCAN with a share 1/ε∞ of exact exchange at every range. Elements beyond Ni bring spin–orbit coupling, except beside some lanthanides. Zero-point motion, narrowing wide gaps by up to 1 eV, is omitted. Allowing for both, over 39 solids (Riemelmoser et al., 2026, Nat. Commun. 17, 8323) its mean error was 0.1 eV for gaps under 4.5 eV and 0.4 above. HSE06 rivals it only below 2 eV. The DFT code gives the permittivity and the levels, and our own scripts find the band edges among them.", "caveats": ["This hybrid has no fitted number, but its authors chose r²SCAN as its base by agreement with measured band gaps, and this crystal may have been among those compared."]}, "notes": ["The DFT code calculated the crystal as relaxed in r²SCAN, with no atom moved, in the dielectric-dependent hybrid DD-r²SCANH, which here is r²SCAN with 23.0% exact exchange at every range."], "structure": {"cell": {"a": 10.424, "b": 5.847, "c": 14.478, "beta": 110.06}, "sites": [["Ba", "4e", 0.0799, 0.2438, 0.4384], ["Ba", "4e", 0.2461, 0.7436, 0.3092], ["In", "4e", 0.0821, 0.2433, 0.1864], ["In", "4e", 0.2729, 0.7496, 0.5701], ["In", "4e", 0.3784, 0.2457, 0.6929], ["In", "4e", 0.4445, 0.2462, 0.4462], ["O", "4e", 0.0089, 0.0175, 0.2677], ["O", "4e", 0.0914, 0.6948, 0.4463], ["O", "4e", 0.1881, 0.0419, 0.6149], ["O", "4e", 0.2155, 0.5069, 0.6543], ["O", "4e", 0.2833, 0.2025, 0.8168], ["O", "4e", 0.367, 0.5755, 0.9803], ["O", "4e", 0.419, 0.0523, 0.065], ["O", "4e", 0.4614, 0.5958, 0.1917]], "relaxed_in": "r²SCAN", "starting_structure": "a calculated one from the Materials Project"}, "values": {"band_gap_by_DD-r²SCANH_in_eV": 3.61, "excess_of_the_least_direct_gap_over_the_band_gap_by_DD-r²SCANH_in_eV": 0, "electronic_permittivity_by_r²SCAN": 4.36}, "notes_on_the_results": {"notes": ["That share is the inverse of the electronic permittivity, which by perturbation theory in r²SCAN is 4.36, the mean of the principal values 4.30, 4.38 and 4.38.", "Band gap in DD-r²SCANH, with spin–orbit coupling: 3.61 eV, direct, at Γ. Without the coupling the band gap is the same. The change that the coupling makes was found on a coarser k-mesh."]}, "run_times": {"this_calculation": ["r²SCAN DFPT permittivity and Born charges with their ground state (56 atoms, 18 k-points, further k-points of its own for the field's response): 5.7 min on 16 vCPUs (AMD EPYC).", "r²SCAN-based global hybrid single point with band energies, 2 runs (56 atoms): 6.4 min (12 k-points, bands at 7 k-points) and 12 min (9 k-points, bands at 8 k-points) on 32 vCPUs.", "r²SCAN+SOC single point with band energies (56 atoms, 12 k-points, with a search for the band edges over many further k-points): 61 s on 16 vCPUs (AMD EPYC).", "r²SCAN-based global hybrid+SOC single point (56 atoms, 9 k-points): 96 min on 32 vCPUs (Intel Xeon).", "Together these used 63 vCPU-hours."]}}